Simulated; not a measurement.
{"material": "amorphous SiO₂/largely crystalline HfO₂ with an oxide layer of 50% Tb and 50% Zr", "family": "dipole layers between amorphous silica and largely crystalline hafnia", "design": {"dopant": "Zr", "codopant": "Tb", "share": 50}, "added_cations_1e14_per_cm2": {"Tb": 3.63, "Zr": 3.63}, "method": "Learned potentials made this structure. NEP89 quenched the two films, and PET-MAD relaxed them, and then, with every mass set to 25 u, melted the middle of the stack at 5000 K, held it at 3200 K for 4.5 ps, cooled it to 1400 K in 9 ps and then to 100 K, and relaxed it. r²SCAN in our DFT code at 500 eV (PAW, Γ point, dipole correction) then relaxed it for up to 12 steps, towards 0.12 eV/Å. Atoms tagged 0 stayed where the potentials put them, and those tagged 2 moved as one body. The undoped stacks' and crystalline oxides' values were calculated beforehand in our DFT code, with the same PAW files. A threshold shift is the vacuum step of a blank, which is the same stack with a layer of HfO₂, less this stack's. The learned potential is poor for open 4f shells, so it melted Y in place of Tb, and only the DFT relaxation tells the two apart. There Tb is trivalent, with its 4f electrons held in the core, so their levels are left out of the gap.", "check_against_measurements": "This method missed its check: for six elements, differences between mean shifts were 0.32 V off, where 0.25 was allowed and predicting no change gives 0.44. That supports a large change's direction, and not its size. The other quantities are unchecked. No measured shift was compared for Tb. No measured shift was compared for Zr.", "limits": "There is no silicon channel, gate metal or fixed charge, and the layer was put at the interface by hand. The potentials have no explicit long-range electrostatics. PET-MAD's energies favour large dipoles more than r²SCAN's do, so it probably exaggerates differences between layers. The slab's free faces can set its gap. The melt's height is fixed by an assumed volume for each oxide, which the added thickness mostly repeats.", "note": "This is one small glass. Its step scatters from glass to glass by 0.6 to 1.2 V, depending on the layer, so only the mean of many is a prediction. A state's shares are as our DFT code divides it among the atoms, and another division would give other shares.", "caution": "Some of these results are doubtful; see the notes after them.", "zero_of_the_shifts": "The blank only adds HfO₂ to HfO₂, which should shift nothing, yet its vacuum step lies 0.26 ± 0.05 V from that of the stack with no layer, for an unknown cause. So the zero of these shifts is unsure by about that much, and those from the blank were mostly more negative than the measured ones.", "threshold_shift_of_all_cells_V": {"mean": -0.348, "standard_error": 0.06, "cells": 125, "mean_from_the_stack_with_no_layer": -0.085}, "r2SCAN": {"vacuum_step_hafnia_less_silica_eV": -1.61, "slab_gap_eV": 4.37, "highest_filled_state_shares": {"Si": 0.0, "O": 0.95, "Hf": 0.05, "Zr": 0.0, "Tb": 0.0}, "lowest_empty_state_shares": {"Si": 0.01, "O": 0.4, "Hf": 0.2, "Zr": 0.37, "Tb": 0.03}, "threshold_shift_V": -0.695, "largest_force_left_eV_per_angstrom": 0.083, "dopants": {"Tb": {"effective_coordination_number": 5.13, "oxygen_bond_angstrom": 2.277, "share_of_its_oxygens_on_Si": 0.41, "share_of_its_oxygens_on_Hf": 0.59}, "Zr": {"effective_coordination_number": 5.73, "oxygen_bond_angstrom": 2.109, "share_of_its_oxygens_on_Si": 0.37, "share_of_its_oxygens_on_Hf": 0.58}}, "Si_O_Si_bridges": 41, "oxygens_on_one_Si": 14, "O_O_bonds": 0}, "structure_from_the_learned_potentials": {"cell_angstrom": [10.5, 10.5, 29.0], "elements": "Si O Si Si Si O O Si O O Si O O O O O Si O Si O O O O Si O Si Si O O O O Si O O O Si Si Si O O O Si Si Si Si O Si O O O O O O Si O O Si O O O O O O O O O Si O O Si O O Hf Hf O O O O Hf O Hf O O O O O O O Hf O O O O Hf Hf O O O Hf Hf O O Hf Hf O O O Hf O O O O O O O Hf Hf O Hf O O O O O O O O Hf O Hf O Hf Hf O O Hf O Hf O Hf O Hf Hf O Zr O O O Tb O O Zr O O Tb Zr O O Zr O O O O Tb O Tb", "tags": "0001010000011000011101010110001101000011101101101010110000110100111010112122212111221112112122221221222122112211222122111122111212112112212211111111111111111111111111", "positions_angstrom": [[4.517, 4.554, 6.063], [3.075, 4.313, 6.756], [4.161, 9.939, 6.08], [4.437, 1.455, 11.584], [8.043, 7.101, 6.146], [4.164, 0.75, 10.136], [4.951, 3.144, 5.407], [3.866, 0.668, 8.561], [1.1, 3.578, 8.423], [8.564, 9.489, 8.512], [5.426, 1.963, 6.424], [10.124, 0.181, 10.257], [9.665, 3.468, 12.981], [9.339, 2.092, 8.151], [1.422, 2.11, 6.316], [8.844, 5.83, 5.549], [1.598, 0.598, 6.897], [2.511, 6.347, 14.237], [2.65, 9.911, 13.145], [7.706, 9.783, 11.006], [9.036, 8.365, 6.208], [5.759, 7.942, 11.189], [6.899, 2.22, 6.989], [5.892, 2.936, 15.504], [2.257, 0.732, 8.375], [5.406, 6.318, 11.071], [9.017, 9.512, 10.053], [7.51, 6.721, 7.643], [4.508, 1.939, 7.778], [8.569, 0.456, 6.254], [1.328, 4.393, 11.862], [6.866, 8.746, 11.992], [5.689, 4.797, 7.17], [3.596, 2.867, 11.794], [2.621, 10.382, 5.861], [6.006, 6.187, 7.942], [9.541, 4.578, 6.265], [8.461, 1.982, 6.77], [1.927, 10.3, 14.578], [5.53, 6.035, 9.476], [9.629, 8.122, 10.637], [9.264, 9.726, 7.044], [10.199, 4.296, 11.705], [2.088, 3.031, 12.37], [1.624, 3.633, 6.87], [1.358, 9.862, 12.134], [0.313, 0.53, 11.68], [5.227, 0.574, 5.609], [6.401, 5.356, 11.851], [0.638, 4.596, 6.006], [10.325, 7.829, 13.301], [5.017, 7.252, 7.221], [7.906, 7.603, 12.593], [3.73, 6.939, 13.34], [9.304, 4.631, 7.898], [4.519, 5.859, 5.072], [5.155, 7.275, 5.595], [0.322, 10.137, 7.089], [6.473, 9.722, 13.197], [3.72, 0.542, 12.746], [6.736, 7.377, 5.211], [5.756, 4.552, 15.37], [4.384, 8.617, 5.174], [4.37, 9.854, 7.72], [0.562, 5.274, 16.132], [9.722, 3.58, 10.342], [9.468, 7.346, 12.059], [8.979, 3.137, 5.748], [3.949, 6.272, 11.855], [10.008, 3.449, 8.783], [1.179, 1.871, 11.657], [9.58, 5.779, 11.765], [3.704, 2.859, 22.408], [1.866, 6.416, 19.897], [8.948, 1.448, 21.922], [3.706, 1.486, 23.882], [1.957, 3.977, 22.105], [3.559, 0.07, 19.852], [0.206, 2.862, 22.403], [6.694, 2.412, 14.19], [5.426, 1.029, 19.794], [3.601, 5.296, 19.762], [5.453, 1.448, 21.922], [3.702, 6.746, 23.853], [5.445, 7.57, 18.174], [0.257, 5.34, 19.763], [7.308, 0.098, 19.817], [1.959, 9.233, 22.094], [7.239, 3.706, 18.634], [5.433, 2.564, 18.535], [7.205, 4.307, 23.926], [8.63, 5.162, 17.982], [3.701, 4.304, 23.928], [0.208, 8.117, 22.374], [5.453, 5.455, 23.492], [8.953, 3.974, 22.111], [2.017, 10.162, 17.689], [3.711, 9.543, 23.912], [8.958, 0.192, 23.5], [0.288, 8.994, 18.334], [5.453, 3.974, 22.116], [0.207, 4.307, 23.921], [7.208, 8.113, 22.378], [3.833, 3.804, 18.416], [0.204, 6.746, 23.846], [5.45, 6.702, 21.9], [0.238, 7.907, 20.21], [9.004, 6.311, 19.803], [5.462, 9.231, 22.097], [1.957, 6.706, 21.896], [3.58, 2.65, 20.253], [7.273, 2.57, 20.32], [7.202, 1.489, 23.883], [0.209, 9.544, 23.912], [0.207, 1.488, 23.873], [9.084, 1.219, 19.882], [3.709, 8.114, 22.375], [7.202, 6.747, 23.854], [8.729, 1.437, 16.532], [3.742, 7.863, 20.16], [8.89, 2.431, 18.326], [4.465, 2.266, 15.855], [8.949, 6.703, 21.896], [7.211, 9.544, 23.917], [5.634, 5.032, 18.1], [1.853, 7.554, 18.219], [0.165, 8.028, 16.201], [1.956, 5.455, 23.484], [7.165, 7.763, 20.205], [7.202, 2.86, 22.409], [0.25, 2.459, 20.34], [5.52, 6.384, 19.819], [8.954, 5.454, 23.486], [5.337, 10.187, 18.135], [7.233, 5.22, 20.088], [5.46, 0.192, 23.501], [1.961, 1.45, 21.92], [0.066, 3.858, 14.762], [8.957, 9.232, 22.094], [1.96, 0.192, 23.498], [0.268, 0.025, 19.675], [1.936, 1.382, 19.718], [3.703, 9.009, 18.377], [3.328, 5.307, 16.929], [2.023, 6.745, 16.137], [8.357, 0.248, 14.973], [10.444, 2.173, 15.799], [7.243, 6.937, 16.005], [10.266, 9.548, 14.49], [3.711, 7.932, 16.413], [9.123, 10.295, 17.646], [5.174, 6.396, 16.407], [2.317, 2.485, 17.969], [3.385, 8.508, 13.142], [7.015, 5.611, 13.834], [7.451, 0.946, 13.079], [7.092, 2.674, 16.631], [6.017, 1.572, 11.782], [9.136, 6.339, 16.473], [5.104, 6.789, 14.229], [1.877, 2.996, 14.013], [9.585, 0.511, 12.759], [8.859, 4.997, 14.932], [2.463, 1.498, 15.977], [9.097, 7.672, 18.247], [7.216, 8.995, 18.361]]}, "structure_after_r2SCAN": {"cell_angstrom": [10.5, 10.5, 29.0], "elements": "Si O Si Si Si O O Si O O Si O O O O O Si O Si O O O O Si O Si Si O O O O Si O O O Si Si Si O O O Si Si Si Si O Si O O O O O O Si O O Si O O O O O O O O O Si O O Si O O Hf Hf O O O O Hf O Hf O O O O O O O Hf O O O O Hf Hf O O O Hf Hf O O Hf Hf O O O Hf O O O O O O O Hf Hf O Hf O O O O O O O O Hf O Hf O Hf Hf O O Hf O Hf O Hf O Hf Hf O Zr O O O Tb O O Zr O O Tb Zr O O Zr O O O O Tb O Tb", "tags": "0001010000011000011101010110001101000011101101101010110000110100111010112122212111221112112122221221222122112211222122111122111212112112212211111111111111111111111111", "positions_angstrom": [[4.517, 4.554, 6.063], [3.075, 4.313, 6.756], [4.161, 9.939, 6.08], [4.653, 1.434, 11.519], [8.043, 7.101, 6.146], [4.252, 0.706, 10.115], [4.951, 3.144, 5.407], [3.866, 0.668, 8.561], [1.1, 3.578, 8.423], [8.564, 9.489, 8.512], [5.426, 1.963, 6.424], [10.332, 0.107, 10.176], [9.952, 3.447, 12.955], [9.339, 2.092, 8.151], [1.422, 2.11, 6.316], [8.844, 5.83, 5.549], [1.598, 0.598, 6.897], [2.792, 6.344, 14.183], [2.913, 9.89, 13.074], [7.924, 9.762, 11.044], [9.036, 8.365, 6.208], [5.992, 7.901, 11.181], [6.899, 2.22, 6.989], [6.222, 2.931, 15.422], [2.257, 0.732, 8.375], [5.613, 6.282, 11.051], [9.17, 9.486, 10.01], [7.51, 6.721, 7.643], [4.508, 1.939, 7.778], [8.569, 0.456, 6.254], [1.536, 4.36, 11.687], [7.078, 8.708, 12.01], [5.689, 4.797, 7.17], [3.844, 2.865, 11.686], [2.621, 10.382, 5.861], [6.006, 6.187, 7.942], [9.541, 4.578, 6.265], [8.461, 1.982, 6.77], [2.2, 10.25, 14.514], [5.568, 6.019, 9.465], [9.778, 8.067, 10.531], [9.264, 9.726, 7.044], [10.402, 4.265, 11.65], [2.323, 3.023, 12.225], [1.624, 3.633, 6.87], [1.615, 9.852, 12.065], [0.555, 0.5, 11.577], [5.227, 0.574, 5.609], [6.658, 5.315, 11.747], [0.638, 4.596, 6.006], [10.588, 7.835, 13.176], [5.017, 7.252, 7.221], [8.145, 7.576, 12.571], [4.013, 6.932, 13.301], [9.304, 4.631, 7.898], [4.519, 5.859, 5.072], [5.155, 7.275, 5.595], [0.322, 10.137, 7.089], [6.699, 9.694, 13.21], [3.963, 0.556, 12.726], [6.736, 7.377, 5.211], [6.088, 4.546, 15.31], [4.384, 8.617, 5.174], [4.37, 9.854, 7.72], [0.902, 5.267, 16.06], [9.777, 3.543, 10.352], [9.686, 7.326, 11.979], [8.979, 3.137, 5.748], [4.177, 6.221, 11.841], [10.008, 3.449, 8.783], [1.427, 1.841, 11.522], [9.785, 5.749, 11.738], [4.09, 2.815, 22.311], [2.243, 6.389, 19.807], [9.333, 1.404, 21.826], [4.092, 1.443, 23.785], [2.343, 3.933, 22.009], [3.931, 0.035, 19.773], [0.591, 2.818, 22.306], [6.949, 2.432, 14.057], [5.795, 1.006, 19.695], [3.973, 5.267, 19.661], [5.839, 1.404, 21.825], [4.088, 6.702, 23.756], [5.79, 7.561, 18.088], [0.635, 5.326, 19.658], [7.687, 0.082, 19.686], [2.345, 9.189, 21.997], [7.613, 3.691, 18.545], [5.819, 2.547, 18.449], [7.591, 4.263, 23.83], [8.99, 5.153, 17.9], [4.087, 4.26, 23.831], [0.594, 8.073, 22.277], [5.839, 5.411, 23.395], [9.339, 3.93, 22.014], [2.391, 10.16, 17.6], [4.096, 9.499, 23.815], [9.343, 0.148, 23.403], [0.657, 8.98, 18.25], [5.838, 3.931, 22.019], [0.593, 4.263, 23.824], [7.593, 8.069, 22.281], [4.211, 3.776, 18.313], [0.59, 6.703, 23.749], [5.836, 6.658, 21.803], [0.624, 7.883, 20.122], [9.375, 6.287, 19.708], [5.848, 9.187, 22.0], [2.343, 6.662, 21.799], [3.967, 2.61, 20.154], [7.664, 2.545, 20.227], [7.588, 1.445, 23.786], [0.595, 9.5, 23.815], [0.592, 1.444, 23.776], [9.46, 1.212, 19.788], [4.095, 8.07, 22.279], [7.588, 6.703, 23.758], [9.087, 1.427, 16.44], [4.121, 7.833, 20.074], [9.249, 2.415, 18.224], [4.794, 2.29, 15.821], [9.335, 6.659, 21.8], [7.597, 9.5, 23.82], [6.01, 5.02, 18.009], [2.23, 7.557, 18.139], [0.517, 8.007, 16.108], [2.342, 5.411, 23.388], [7.543, 7.738, 20.094], [7.588, 2.816, 22.312], [0.632, 2.43, 20.237], [5.895, 6.358, 19.722], [9.34, 5.41, 23.39], [5.687, 10.183, 18.039], [7.603, 5.19, 20.008], [5.846, 0.148, 23.404], [2.346, 1.406, 21.824], [0.405, 3.852, 14.705], [9.343, 9.188, 21.998], [2.346, 0.149, 23.401], [0.634, 0.005, 19.579], [2.312, 1.352, 19.626], [4.076, 8.991, 18.3], [3.684, 5.304, 16.861], [2.368, 6.738, 16.092], [8.633, 0.269, 14.886], [10.811, 2.145, 15.719], [7.59, 6.931, 15.926], [10.55, 9.536, 14.418], [4.063, 7.921, 16.313], [9.526, 10.272, 17.508], [5.532, 6.395, 16.319], [2.684, 2.468, 17.89], [3.672, 8.499, 13.056], [7.339, 5.53, 13.733], [7.699, 0.909, 13.001], [7.449, 2.656, 16.511], [6.238, 1.499, 11.686], [9.488, 6.332, 16.389], [5.412, 6.761, 14.146], [2.163, 3.012, 13.871], [9.845, 0.511, 12.668], [9.187, 4.954, 14.893], [2.79, 1.467, 15.896], [9.485, 7.652, 18.163], [7.584, 8.977, 18.225]]}, "notes_on_the_results": {"known_limit": "Where our DFT code holds a lanthanide's 4f shell in the core, it uses pslibrary's PAW files with an added f projector. That projector was set by agreement with VASP, so a repeat in VASP isn't wholly independent. "}, "run_times": ["melt and quench of 2 cells with the learned potential PET-MAD, 64 runs (166 atoms): 2,493 to 5,575 s each on 4 vCPUs (AMD EPYC, Intel Xeon).", "r²SCAN relaxation in our DFT code, 127 runs (166 atoms): 112 to 939 s each on 16 vCPUs (AMD EPYC, Intel Xeon).", "HSE06 single point in our DFT code, 4 runs (166 atoms): 434 to 899 s each on 16 vCPUs (AMD EPYC, Intel Xeon)."]}